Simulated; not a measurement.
{"property": "capture of carriers at a defect's level", "host": "tetragonal SrTiO₃", "formula": "SrTiO3", "space_group": "I4/mcm", "defect": "Ru on a site of Ti", "symbol": "Ru_Ti", "level": "(-1/-2)", "series": ["Capture at the levels of Ru_Ti in tetragonal SrTiO₃", "Capture at the (-1/-2) level of Ru_Ti in tetragonal SrTiO₃, alone and with a neighbouring defect", "Capture at the (-1/-2) level of defects on a site of Ti in tetragonal SrTiO₃", "Capture at the (-1/-2) level of Ru on a cation's site, in several hosts"], "method": "Every value is calculated by DFT, and not measured, in our plane-wave PAW DFT code. Each is under its method's name: the screened hybrid HSE06; DD-r²SCAN, which is r²SCAN with a share of 1/ε∞ = 0.177 of unscreened exact exchange; the middle-range hybrid HISS; or plain r²SCAN, whose gap is too narrow. The cell has 130 sites, on r²SCAN's lattice, with one mean-value k-point and smooth cutoffs centred on 510 eV (HSE06 and HISS) and 540 eV (DD-r²SCAN and r²SCAN). Each charge's start came from a search of many sites, shapes and spins in r²SCAN and HSE06. HSE06 relaxed those starts. To find two states that a downhill path joins, one charge's structure is then given the other charge and relaxed. Each method relaxed both states at those spins, and followed each along the line through the minima, with closed shells kept unpolarised. Lower electronic states were searched for at both minima's structures, and not at the other points. The points take a looser SCF tolerance than the default, which moved a test's energy by under 0.2 meV. Where the carrier leaves its orbital on the defect, the difference of the two curves is extended as a straight line. Levels have Kumagai and Oba's correction (Phys. Rev. B 89, 195205), and count from that method's own band edges. The ions beyond the cell are added, as a second vibration that a point charge displaces, to the relaxation energies, Huang–Rhys factors, light, barriers and cross-sections. Cross-sections follow Alkauskas, Yan and Van de Walle (Phys. Rev. B 90, 075202), on each method's anharmonic curves. All take HSE06's electron–phonon coupling with the bands within 26 meV of the edge, uncorrected for the cell's charge, and a point charge's Sommerfeld factor at HSE06's harmonic mean mass. That analysis is by our own code. There is no spin–orbit coupling, dispersion term, vibrational entropy or narrowing of the gap by vibrations.", "lab_check": {"result": "This kind missed most of the marks that were set before it was compared with measurements. Only its levels passed. The figures are HSE06's, mostly for Si, Ge and GaN, and no gate oxide or silicon nitride was checked.", "levels": "Passed in HSE06 and DD-r²SCAN, and missed in the other two. 55 of 57 were found, and missed by 0.13 eV on average (10% of the gap), and by up to 0.67. DD-r²SCAN's missed by 0.13, HISS's by 0.18 and r²SCAN's by 0.28. Differences within a host missed by 0.14 eV, which is 90% of their mean size, though those over 0.2 eV had the right sign in 93% of pairs. The only three in oxides (Ga₂O₃ and ZnO) were all about 0.4 eV too shallow (34 to 71% of their depth). HSE06's gaps of GaN and AlN are 8% too narrow, and the other hybrids' 5 to 16% too wide. Oxides' gaps may be further off.", "relaxation_energies": "Missed. 20 were too large by 0.17 eV on average (53% of the measured mean), as an offset and not a factor, and the other hybrids' were larger still. In GaN about 0.07 eV of that comes from how the measured ones are defined. Changes within a host were good to 28%, and those over 0.1 eV had the right sign in 96% of pairs. Ten phonon energies were 37% too low, largely as they leave out the ions beyond the cell.", "light": "Missed. All 16 energies were too low, by 0.45 eV on average (17%; DD-r²SCAN's missed by 12% and HISS's by 11%) and by up to 1.3 in ZnO, though changes over 0.2 eV within a host all had the right sign. Ten widths in GaN were within 11% on average, but their order was unreliable.", "cross_sections": "Missed badly. 30 of 44 got a value. The 16 that release under three times their relaxation energy were off by a median factor of 10, and by up to 10⁵. The other 14 were off by a median factor of about 6,000, and by up to 10¹⁰ or more, nearly all too low, as were all 7 at attractive centres.", "barriers": "Missed. The cross-sections' own had a value for only 11, which missed by 0.02 eV on average, or as much as their size. Of the 16 classical barriers on the curves, 8 were under 0.1 eV, and the rest were 0.12 to 2.3 eV. So a high barrier or a small cross-section here doesn't show that the real capture is slow."}, "known_error": "A random sample, of 69 levels of 25 defects, was repeated in HSE06 in a cell about twice as large, at one k-point. In gaps over 2 eV the levels moved by 0.3% of the gap on average, the relaxation energies by 1.5% of their mean and the barriers by 5% of theirs. In narrower gaps those were 1.3%, 7% and 27%, the last mostly in a few cases. Cross-sections typically moved under twofold, but at worst by over 10⁵ (in Ge). By the later, fuller set of those repeats, about one in nine distances between the minima, and one in seven Huang–Rhys factors, moved by 10% or more. Searching 26 crossings in all coordinates changed their barriers by about 20% of their mean, and lowered 5 by over 0.1 eV. In a small cell, VASP's HSE06 repeated 172 sums of the two relaxation energies to 0.3% of their mean in the wider gaps, and to 0.5% in the narrower. In one more it ended in another electronic state, and was 55% higher. A barrier that rests on an extended curve is rough. Searching 47 defects again, with three times the random moves, found a state that was over 0.1 eV lower at 5 of their 154 stable charges (3%), all in oxides.", "definitions": "Q is the mass-weighted distance along the straight line from the higher charge's minimum (x = 0) to the lower's (x = 1). A charge's relaxation energy is its energy at the other's structure above its own minimum. Its phonon energy is from the cell's curvature along Q about that minimum, and its Huang–Rhys factor counts the phonons in its relaxation. A barrier on the curves is the least classical energy at which the two states meet, with the carrier at its band's edge. Tunnelling or a crossing off the line can make a real activation energy far lower, and a repulsive centre's field adds to it. Marcus's is (released − λ)²/4λ, for the mean relaxation energy λ, where the two are within twofold. A capture is inverted if it releases more than the final charge's relaxation energy. Light's energies are vertical ones, between the level and that band's edge. They're given where they lie in the gap and both charges keep the carrier on the defect, and don't show that it glows. A width is at half height, for a Gaussian. It takes one vibration along the line for all those in the cell, and so is narrower than they would give wherever soft and stiff ones both take part. A cross-section is for direct capture by many phonons alone, into one final structure, and is the coefficient over √(3kT/m), with the density-of-states mass. It leaves out capture through excited or hydrogen-like states, other vibrations, Auger capture and light, so a real one can be far larger. The carrier is taken to be in its band, though many oxides trap holes by themselves. A host's atom between the sites, with an empty site beside it, has sometimes just swung aside by about 1 Å, with its bonds whole. A small v is a vacancy.", "notes_with_values_in_HSE06_unless_they_name_another_method": ["This host has a very soft polar vibration, so its values depend more than most on the cell and the lattice.", "Some of these results are doubtful; see the notes after them."], "band_gap_eV": {"HSE06": 3.35, "DD-r²SCAN": 3.75, "HISS": 4.06, "r²SCAN": 2.3}, "level_above_valence_band_eV": {"HSE06": 2.74, "DD-r²SCAN": 2.98, "HISS": 3.35, "r²SCAN": 1.92}, "distance_between_the_minima_u½Å": {"HSE06": 1.44, "DD-r²SCAN": 1.36, "HISS": 1.82, "r²SCAN": 1.1}, "longest_move_of_an_atom_Å": {"HSE06": 0.06, "DD-r²SCAN": 0.06, "HISS": 0.08, "r²SCAN": 0.05}, "part_of_each_relaxation_energy_from_ions_beyond_the_cell_eV": 0.31, "states": [{"charge": -1, "net_spin_μB": 1, "structure_in_HSE06": "One Ru lies on a 6-fold site of Ti, with 6 O at 1.99 to 2.04 Å.", "relaxation_energy_eV": {"HSE06": 0.64, "DD-r²SCAN": 0.64, "HISS": 0.75, "r²SCAN": 0.5}, "phonon_energy_meV": {"HSE06": 37, "DD-r²SCAN": 38, "HISS": 33, "r²SCAN": 36}, "Huang_Rhys_factor": {"HSE06": 12.0, "DD-r²SCAN": 12.0, "HISS": 17.0, "r²SCAN": 8.5}}, {"charge": -2, "net_spin_μB": 0, "structure_in_HSE06": "One Ru lies on a 6-fold site of Ti, with 6 O at 2.04 Å.", "relaxation_energy_eV": {"HSE06": 0.63, "DD-r²SCAN": 0.63, "HISS": 0.74, "r²SCAN": 0.5}, "phonon_energy_meV": {"HSE06": 37, "DD-r²SCAN": 38, "HISS": 34, "r²SCAN": 37}, "Huang_Rhys_factor": {"HSE06": 12.0, "DD-r²SCAN": 12.0, "HISS": 16.0, "r²SCAN": 8.5}}], "electron_capture": {"reaction": "Ru_Ti(-1) + e⁻ → Ru_Ti(-2)", "centre": "repulsive", "energy_released_eV": {"HSE06": 0.62, "DD-r²SCAN": 0.77, "HISS": 0.71, "r²SCAN": 0.38}, "barrier_on_the_curves_eV": {"HSE06": 0.0, "DD-r²SCAN": 0.01, "HISS": 0.0, "r²SCAN": 0.01}, "Marcus's_barrier_eV": {"HSE06": 0.0, "DD-r²SCAN": 0.01, "HISS": 0.0, "r²SCAN": 0.01}, "emitted_light_eV": {"DD-r²SCAN": 0.14}, "absorbed_light_that_frees_the_carrier_eV": {"HSE06": 1.26, "DD-r²SCAN": 1.4, "HISS": 1.46, "r²SCAN": 0.88}, "no_cross_section": "No usable electron–phonon coupling was obtained."}, "hole_capture": {"reaction": "Ru_Ti(-2) + h⁺ → Ru_Ti(-1)", "centre": "attractive", "energy_released_eV": {"HSE06": 2.74, "DD-r²SCAN": 2.98, "HISS": 3.35, "r²SCAN": 1.92}, "barrier_rests_on_an_extended_curve_in": "HSE06, DD-r²SCAN, HISS and r²SCAN", "Marcus's_barrier_eV": {"HSE06": 1.73, "DD-r²SCAN": 2.19, "HISS": 2.28, "r²SCAN": 1.02}, "emitted_light_eV": {"HSE06": 2.1, "DD-r²SCAN": 2.35, "HISS": 2.6, "r²SCAN": 1.42}, "absorbed_light_that_frees_the_carrier_eV": {"DD-r²SCAN": 3.61}, "doubts_on_the_cross_section": "In HSE06 the capture releases over three times its relaxation energy, where one vibration gives far too little, and other routes usually take over. An attractive centre often captures much faster through its hydrogen-like states.", "direct_multiphonon_cross_section_at_300_K_cm²": {"HSE06": "under 1e-24", "DD-r²SCAN": "under 1e-24", "HISS": "under 1e-24", "r²SCAN": 2.3e-22}, "in_HSE06": {"coupling_eV_per_u½Å": 0.006, "coupling_taken_at": "Ru_Ti(-1)", "Sommerfeld_factor_at_300_K": 1.7}}, "agreement_between_methods": {"the_level_lies": {"in the gap's upper half": "HSE06, DD-r²SCAN, HISS and r²SCAN"}, "the_lower_barrier_on_the_curves_is": {"the electron's": "HSE06, DD-r²SCAN, HISS and r²SCAN"}, "the_electron's_capture_is": {"not inverted": "HSE06, HISS and r²SCAN", "inverted": "DD-r²SCAN"}, "the_hole's_capture_is": {"inverted": "HSE06, DD-r²SCAN, HISS and r²SCAN"}, "range_of_λ_among_the_hybrids_as_percent_of_its_mean": 17}, "atoms_in_HSE06": {"orbital_that_takes_the_carrier": "By Löwdin's projections at x = 0.5 and one k-point, which can make like atoms differ, it has 71% on Ru1 (mostly d), and 1% on the half of the atoms that is furthest from the defect.", "bonds_and_near_distances_that_change_most_Å_from_-1_to_-2": ["Ti2–O1 1.911 → 1.827", "Ti1–O2 1.901 → 1.823", "Ti2–O9 1.945 → 2.019", "Ti3–O9 1.986 → 1.919", "Sr6–O7 2.760 → 2.822", "O8–Sr8 2.785 → 2.723"], "columns": "atom | place at x = 0, in Å from the defect's middle | move to x = 1, in Å | moments at x = 0 and 1, in μB | Bader charges likewise", "nearest_atoms": ["Ru1 | 0.00 0.00 0.00 | 0.00 0.01 -0.01 | 0.77 0.00 | 1.64 1.35", "O1 | 1.48 1.33 -0.05 | 0.03 0.04 0.00 | 0.05 0.00 | -1.29 -1.28", "O2 | -1.35 1.47 0.05 | -0.01 0.06 -0.02 | 0.05 0.00 | -1.28 -1.27", "O3 | 1.33 -1.50 -0.05 | 0.03 -0.03 0.00 | 0.04 0.00 | -1.28 -1.27", "O4 | -1.48 -1.35 0.05 | -0.04 -0.01 -0.01 | 0.04 0.00 | -1.28 -1.27", "O5 | 0.08 -0.01 2.04 | -0.02 0.00 0.00 | 0.00 0.00 | -1.27 -1.27", "O6 | -0.07 0.00 -2.04 | 0.02 0.01 -0.01 | 0.00 0.00 | -1.27 -1.28", "Sr1 | 0.00 -2.72 1.93 | 0.00 0.02 -0.01 | 0.00 0.00 | 1.64 1.63", "Sr2 | 2.77 0.04 1.92 | -0.01 -0.01 -0.01 | 0.00 0.00 | 1.64 1.63", "Sr3 | -0.01 -2.72 -2.00 | -0.01 0.01 0.01 | 0.00 0.00 | 1.64 1.63", "Sr4 | -2.76 0.05 1.94 | 0.01 0.00 -0.01 | 0.00 0.00 | 1.64 1.63", "Sr5 | -2.75 0.04 -1.98 | 0.00 -0.01 0.01 | 0.00 0.00 | 1.64 1.63", "Sr6 | 0.00 2.79 1.93 | 0.01 -0.01 0.00 | 0.00 0.00 | 1.64 1.63", "Sr7 | 2.75 0.04 -1.98 | -0.01 -0.01 0.01 | 0.00 0.00 | 1.64 1.63", "Ti1 | -2.72 2.79 -0.01 | 0.02 -0.02 0.01 | 0.01 0.00 | 2.40 2.37", "Ti2 | 2.74 2.77 -0.05 | 0.00 -0.04 0.01 | 0.00 0.00 | 2.40 2.37", "O7 | -1.46 4.20 0.06 | -0.01 0.05 -0.03 | 0.00 0.00 | -1.35 -1.36", "O8 | 4.21 1.43 0.06 | 0.03 0.05 -0.02 | 0.00 0.00 | -1.36 -1.37", "Ti3 | 5.50 5.55 -0.04 | -0.01 -0.03 0.01 | 0.00 0.00 | 2.40 2.40", "O9 | 4.07 4.18 0.05 | 0.00 0.06 -0.03 | 0.00 0.00 | -1.36 -1.37", "Sr8 | 5.51 2.80 -1.98 | 0.00 -0.01 0.01 | 0.00 0.00 | 1.64 1.63"]}, "curves_in_HSE06": {"columns": "x | Q in u½Å | the cell's energy in eV above its own minimum, of Ru_Ti(-1) | of Ru_Ti(-2). Brackets mark a point that the curve leaves out, as one charge's electrons are changing their state there or before it, and a dash one that wasn't obtained.", "points": ["-2.70 | -3.89 | 2.615 | (4.155)", "-2.01 | -2.90 | 1.412 | 2.819", "-1.33 | -1.92 | 0.607 | 1.706", "-0.65 | -0.93 | 0.141 | 0.859", "0.00 | 0.00 | 0.000 | 0.322", "0.25 | 0.36 | 0.021 | 0.183", "0.50 | 0.72 | 0.084 | 0.082", "0.75 | 1.08 | 0.190 | 0.021", "1.00 | 1.44 | (0.326) | 0.000", "1.65 | 2.38 | (0.840) | 0.149", "2.29 | 3.30 | – | 0.621", "2.90 | 4.18 | – | 1.426", "3.50 | 5.04 | – | 2.631"]}, "host_crystal": {"primitive_cell_Å": ["-5.5178 0.0000 0.0000", "0.0000 -5.5178 0.0000", "2.7589 2.7589 3.9129"], "supercell_matrix": [[-2, 1, 0], [-1, -1, 1], [2, 1, 3]], "nearest_image_Å": 12.3, "means_over_directions_in_r²SCAN": {"optical_permittivity": 5.65, "static_permittivity": 335.0, "mean_longitudinal_optical_phonon_meV": 91}, "masses_of_one_band_and_valley_in_HSE06": {"electron": {"density_of_states": 1.0, "harmonic_mean": 0.59}, "hole": {"density_of_states": 3.2, "harmonic_mean": 1.2}}}, "notes_on_the_results": {"notes_with_values_in_HSE06_unless_they_name_another_method": ["In HSE06, DD-r²SCAN, HISS and r²SCAN the carrier changes its orbital on the defect between the minima. The curves keep to one orbital, so barriers beyond that change are less sure.", "In the search for starts, HSE06's perfect cell of this host gained energy by distorting, and a defect's two charges may take unequal parts of that gain."]}, "run_times": ["HSE06 relaxation and search for lower electronic states in our DFT code, 3 runs (130 atoms): 30 to 54 s each on one H100.", "HSE06 in our DFT code: both charges' relaxations, the points of both curves, and the searches for lower electronic states (130 atoms): 242 s on one H100.", "HSE06 relaxation of the perfect supercell, and band edges in the primitive cell, in our DFT code (130 atoms): 22 s on one H100.", "HSE06 electron–phonon couplings with the band edges in our DFT code (130 atoms): 111 s on one H100.", "DD-r²SCAN in our DFT code: both charges' relaxations, the points of both curves, and the searches for lower electronic states (130 atoms): 365 s on one H100.", "DD-r²SCAN relaxation of the perfect supercell, and band edges in the primitive cell, in our DFT code (130 atoms): 32 s on one H100.", "HISS in our DFT code: both charges' relaxations, the points of both curves, and the searches for lower electronic states (130 atoms): 329 s on one H100.", "HISS relaxation of the perfect supercell, and band edges in the primitive cell, in our DFT code (130 atoms): 38 s on one H100.", "r²SCAN in our DFT code: both charges' relaxations, the points of both curves, and the searches for lower electronic states (130 atoms): 1,137 s on 32 vCPUs (AMD EPYC 9755).", "r²SCAN relaxation of the perfect supercell, and band edges in the primitive cell, in our DFT code (130 atoms): 18 s on 32 vCPUs (Intel Xeon)."]}